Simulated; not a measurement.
{"formula": "La2Bi4O9", "space_group": "P-3c1", "property": "relaxed structure and formation energy", "method": {"name": "r²SCAN", "program": "dft", "known_error": "On oxides and halides in our tests, it missed measured formation enthalpies by 0.07 eV per atom and volumes by 1% on average. Its competing phases and elements may have used one too. Put on one zero, their energies agreed within 0.13 meV per atom in nine of ten, but about one magnetic run in fifty ended in another state."}, "notes": ["A learned potential took the relaxation's first steps, and DFT finished it. No distortion of lower symmetry was looked for, except any that an order of spins or orbitals brings, so the crystal may be unstable against one.", "The values with spin–orbit coupling rest on a further run, with no atom moved. All the others leave it out. In our tests on four compounds of Pb, formation energies lay 0.12 eV per atom below measured enthalpies on average without the coupling, and 0.03 below with it.", "The hull is built from a list of measured and predicted phases of these elements, in the same method. Most of those were relaxed by a learned potential and then loosely by DFT, which in a few left the potential's cell as it was.", "Without spin–orbit coupling, which lowers free atoms of Tl, Pb, Bi and Po, the cohesive energy is too high.", "A label such as Bi1 counts that element's sites, in the structure's order.", "The formation energy is relative to double hcp La, rhombohedral Bi and O₂ molecules.", "With spin–orbit coupling a gap in r²SCAN is usually too narrow, so it needn't be nearer the real one than the gap without."], "caution": "Some of these results are doubtful; see the notes after them.", "structure": {"cell": {"a": 6.259, "c": 14.813}, "sites": [["La", "4c", 0, 0, 0.1339], ["Bi", "4d", "1/3", "2/3", 0.0263], ["Bi", "4d", "1/3", "2/3", 0.3062], ["O", "6f", 0.2822, 0, 0.25], ["O", "12g", 0.0901, 0.3944, 0.9251]], "relaxed_in": "r²SCAN", "before_relaxation": {"source": "a calculated one from the Alexandria database", "space_group": "P-3c1", "cell": {"a": 6.242, "c": 15.417}, "sites": [["La", "4c", 0, 0, 0.1372], ["Bi", "4d", "1/3", "2/3", 0.0219], ["Bi", "4d", "1/3", "2/3", 0.3072], ["O", "6f", 0.2847, 0, 0.25], ["O", "12g", 0.0779, 0.3879, 0.9221]]}}, "values": {"formation_energy_eV_per_atom": -2.032, "energy_above_hull_meV_per_atom": 111, "cohesive_energy_eV_per_atom": 4.87, "band_gap_eV": 2.47, "gap_is_direct": false, "least_direct_gap_eV": 2.75, "density_g_per_cm3": 8.31, "volume_Å3_per_atom": 16.75, "magnetic_order": "none", "formation_energy_with_spin_orbit_eV_per_atom": -1.91, "band_gap_with_spin_orbit_eV": 2.13, "least_direct_gap_with_spin_orbit_eV": 2.25, "dimensions_of_bonding": 3, "is_polar": false, "nearest_neighbours_Å": {"Bi–O": 2.21, "La–O": 2.4}, "neighbours": {"La": "6 O (3 at 2.40 and 3 at 2.46 Å), 2 La at 3.44 and 3.97 Å and 6 Bi (3 at 3.72 and 3 at 3.95 Å) [LaO₆ octahedron, angles 77 to 108°]", "Bi1": "6 O (3 at 2.21 and 3 at 2.58 Å)", "Bi2": "6 O (3 at 2.39 and 3 at 2.41 Å)", "O1": "2 Bi at 2.41 Å and 2 La at 2.46 Å", "O2": "3 Bi (1 at 2.21, 1 at 2.39 and 1 at 2.58 Å) and 1 La at 2.40 Å"}, "shortest_distances_of_other_pairs_Å": {"Bi–Bi": 3.26}, "lowest_mixture_of_other_formulas": [{"formula": "La3Bi5O12", "space_group": "I-43m", "share_of_atoms": 0.889, "formation_energy_eV_per_atom": -2.251, "structure_is_by_analogy": true}, {"formula": "Bi2O3", "space_group": "P2_1/c", "share_of_atoms": 0.111, "formation_energy_eV_per_atom": -1.284, "structure_is_from": "the Materials Project"}], "energy_above_that_mixture_meV_per_atom": 111}, "notes_on_the_results": {"notes": ["Through its 6 O, La shares a face with 1 La, edges with 3 Bi, and corners with 9 Bi. Through its 6 O, Bi1 shares a face with 1 Bi, edges with 3 Bi, and corners with 6 La and 3 Bi (Bi–O–Bi 123°). Through its 6 O, Bi2 shares a face with 1 Bi, edges with 3 La, and corners with 3 La and 6 Bi (Bi–O–Bi 111 to 123°).", "Another structure of this formula, one from the Materials Project in space group C2, lies 53 meV per atom below the crystal. That structure has a formation energy of −2.086 eV per atom and 16.9 Å³ per atom, and is listed with 15 atoms in its primitive cell. On its own mesh of k-points, that structure's gap is 2.0 eV in r²SCAN.", "No moments survive from a start with parallel spins.", "The band gap is indirect, from Γ to K. The least direct gap lies at Γ.", "Its band edges weren't searched for again with spin–orbit coupling, so its gap with that may be too wide.", "Without spin–orbit coupling, a wide gap in r²SCAN of an oxide of Bi is typically within about 10% of the measured edge of absorption."]}, "run_times": {"relaxation_and_ground_state": ["The learned potential PET-MAD, first guess at the structure, which DFT may not use (30 atoms): 20 s on 4 vCPUs (Intel Xeon).", "r²SCAN single point (30 atoms, 36 k-points, spin-polarised): 13 s on 16 vCPUs (AMD EPYC).", "r²SCAN single point, 2 runs (30 atoms): 19 s (36 k-points) and 34 s (72 k-points) on 4 vCPUs (AMD EPYC).", "r²SCAN relaxation (30 atoms, 36 k-points, 7 steps): 14 s on 16 vCPUs (AMD EPYC).", "r²SCAN single point with band energies (30 atoms, 36 k-points, bands at 34 k-points): 16 s on 16 vCPUs (AMD EPYC).", "r²SCAN single point with band energies (30 atoms, 36 k-points, bands at 7 k-points): 25 s on 4 vCPUs (AMD EPYC).", "r²SCAN+SOC single point with band energies (30 atoms, 36 k-points, bands at 9 k-points): 32 s on 16 vCPUs (AMD EPYC).", "Together these used 27 vCPU-minutes."]}}